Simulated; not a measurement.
{"formula": "KTiBr4", "space_group": "P-1", "property": "relaxed structure and formation energy", "method": {"name": "r²SCAN+U+rVV10 (U = 1.4 eV on Ti)", "program": "dft", "known_error": "On oxides and halides with a U in our tests, it missed measured formation enthalpies by 0.03 eV per atom and volumes by 2% on average. Its competing phases and elements may have used any of our builds. Put on one zero, their energies agreed within 0.13 meV per atom in nine of ten, but about one magnetic run in fifty ended in another state."}, "notes": ["A learned potential took the relaxation's first steps, and DFT finished it. No distortion of lower symmetry was looked for, except any that an order of spins or orbitals brings, so the crystal may be unstable against one.", "The hull is built from a list of measured and predicted phases of these elements, in the same method. Most of those were relaxed by a learned potential and then loosely by DFT, which in a few left the potential's cell as it was.", "The energies of the metals with a U, and of O₂, F₂ and Cl₂, each have a shift that is fitted to measured formation enthalpies.", "A label such as Br1 counts that element's sites, in the structure's order.", "The formation energy is relative to bcc K, Ti's fitted energy and solid Br₂.", "Our list of phases has no other structure of this formula, so none was compared.", "Its gap is called direct or indirect in the zone of the magnetic cell, which is twice as large as the crystal's primitive cell and folds its bands.", "In our tests on five chlorides and bromides, the gap in r²SCAN with a U was up to 1.5 eV too narrow.", "r²SCAN+U+rVV10 can choose the wrong magnetic order, or give one to a crystal that really has none.", "A U can give moments to a compound with one d electron that really has none, as it does the metal SrVO₃, and VO₂, whose ions really pair.", "With a U, an order of the d orbitals can distort a crystal far more than it really does."], "caution": "Some of these results are doubtful; see the notes after them.", "values": {"formation_energy_eV_per_atom": -1.614, "energy_above_hull_meV_per_atom": 10, "band_gap_eV": 2.01, "gap_is_direct": false, "least_direct_gap_eV": 2.04, "density_g_per_cm3": 3.59, "volume_Å3_per_atom": 31.32, "magnetic_order": "antiferromagnetic", "kind_of_order_is_decided_in_this_method": false, "net_moment_μB_per_formula_unit": 0.0, "dimensions_of_bonding": 3, "is_polar": false, "nearest_neighbours_Å": {"Ti–Br": 2.49, "K–Br": 3.21}, "neighbours": {"K": "8 Br (7 at 3.21 to 3.36 and 1 at 3.78 Å)", "Ti": "6 Br at 2.49 to 2.69 Å [TiBr₆ octahedron, angles 84 to 96°]", "Br1": "2 Ti at 2.67 and 2.69 Å (96° apart) and 2 K at 3.33 and 3.36 Å", "Br2": "2 Ti at 2.63 and 2.65 Å (96° apart) and 1 K at 3.32 Å", "Br3": "1 Ti at 2.49 Å and 2 K at 3.21 and 3.30 Å", "Br4": "1 Ti at 2.53 Å and 3 K (1 at 3.22, 1 at 3.33 and 1 at 3.78 Å)"}, "shortest_distances_of_other_pairs_Å": {"Ti–Ti": 3.91}, "lowest_mixture_of_other_formulas": [{"formula": "K3Ti2Br9", "space_group": "P2_1", "share_of_atoms": 0.778, "formation_energy_eV_per_atom": -1.679, "structure_is_by_analogy": true}, {"formula": "TiBr3", "space_group": "P-1", "share_of_atoms": 0.222, "formation_energy_eV_per_atom": -1.432, "structure_is_from": "the Materials Project"}], "energy_above_that_mixture_meV_per_atom": 10}, "structure": {"cell": {"a": 6.812, "b": 7.746, "c": 7.892, "alpha": 104.75, "beta": 106.65, "gamma": 97.83}, "sites": [["K", "2i", 0.0887, 0.3535, 0.2401], ["Ti", "2i", 0.4966, 0.9948, 0.25], ["Br", "2i", 0.248, 0.0582, 0.95], ["Br", "2i", 0.2495, 0.0547, 0.4535], ["Br", "2i", 0.3207, 0.6629, 0.1147], ["Br", "2i", 0.3372, 0.6653, 0.6323]], "relaxed_in": "r²SCAN+U+rVV10 (U = 1.4 eV on Ti)", "before_relaxation": {"source": "a calculated one from the Alexandria database", "space_group": "C2/c", "cell": {"a": 9.852, "b": 12.735, "c": 7.925, "beta": 114.42}, "sites": [["K", "4e", 0, 0.1403, 0.25], ["Ti", "4e", 0, 0.5011, 0.25], ["Br", "8f", 0.0041, 0.36, 0.4965], ["Br", "8f", 0.22, 0.0063, 0.1049]]}}, "notes_on_the_results": {"notes": ["The lowest orders lie so close that the rougher and the final runs rank them differently, so the kind of order isn't decided.", "The crystal's relaxation began in space group C2/c with 12 atoms in the primitive cell, and didn't keep that symmetry.", "Through its 6 Br, Ti shares edges with 2 Ti. That count leaves out K.", "Occupations of the d shells' natural orbitals, out of 1 for each spin, with U = 1.4 eV on Ti: Ti, majority 0.99, 0.33, 0.21, 0.12, 0.11 and minority 0.25, 0.20, 0.10, 0.09, 0.04.", "The electrons with a U may settle in several states, and this is the lowest that a search found in this cell. The orbitals with a U have less symmetry than the starting structure, and the atoms were free to follow."]}, "run_times": {"relaxation_and_ground_state": ["The learned potential PET-MAD, first guess at the structure, which DFT may not use (12 atoms): 14 s on 4 vCPUs (Intel Xeon).", "r²SCAN+U+rVV10 single point, 8 runs (12 atoms): from 7 s (3×3×3 k-mesh, light settings) to 20 s (3×3×3 k-mesh, spin-polarised) on 4 vCPUs (Intel Xeon), summing to 1.8 min.", "r²SCAN+U+rVV10 single point, 59 runs (spin-polarised): from 4 s (12 atoms, 36 k-points, light settings) to 48 s (24 atoms, 64 k-points) on 16 vCPUs, summing to 14 min.", "r²SCAN+U+rVV10 search for the lowest filling of the orbitals, 2 runs (12 atoms, spin-polarised, light settings): 82 s (8 k-points) and 2.2 min (9 k-points) on 4 vCPUs (Intel Xeon).", "r²SCAN+U+rVV10 search for the lowest filling of the orbitals (24 atoms, 6 k-points, spin-polarised, light settings): 17 s on 16 vCPUs (Intel Xeon).", "r²SCAN+U+rVV10 relaxation, 19 runs (spin-polarised): from 7 s (12 atoms, 3×3×3 k-mesh, 2 steps) to 2.4 min (24 atoms, 64 k-points, 12 steps) on 16 vCPUs, summing to 12 min.", "r²SCAN+U+rVV10 single point with band energies, 2 runs (24 atoms, 64 k-points, spin-polarised): 76 s (bands at 74 k-points) and 2.4 min (bands at 59 k-points) on 16 vCPUs (Intel Xeon).", "Together these used 8.2 vCPU-hours."]}}